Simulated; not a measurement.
{"formula": "Zr2RuZn3", "space_group": "R-3m", "property": "plasma frequency and Fermi velocity", "method": {"name": "r²SCAN", "program": "The DFT code and BoltzTraP2 26.3.1", "known_error": "In our tests on 28 metals, its plasma frequencies missed the measured ones by 13% in the median and were mostly too high, most of all in the magnets Fe and FeSn, at 1.7 and 2.6 times the measured."}, "notes": ["BoltzTraP2 interpolated the bands from 580 irreducible k-points. The sums over the Fermi surface are at 300 K, without spin–orbit coupling. The plasma frequency is Drude's, unscreened. All electrons are taken to have one mean free path λ, which isn't calculated. Correlations that make electrons heavier are left out.", "These are the figures of the magnetic order that is given, and can change much with that order."], "caution": "The crystal's structure or ground state is in some doubt; see the notes after the results.", "structure": {"cell": {"a": 5.124, "c": 12.921}, "sites": [["Zr", "6c", 0, 0, 0.3734], ["Ru", "3a", 0, 0, 0], ["Zn", "9d", 0.5, 0, 0.5]], "relaxed_in": "r²SCAN", "starting_structure": "a calculated one from the Alexandria database"}, "values": {"plasma_frequency_eV": 4.13, "rms_fermi_velocity_1e5_m_per_s": 4.4, "resistivity_times_mean_free_path_1e-16_ohm_m2": 13.3, "lowest_plasma_frequency_eV": 4.03, "highest_plasma_frequency_eV": 4.31, "resistivity_times_mean_free_path_along_best_axis_1e-16_ohm_m2": 12.1, "resistivity_times_mean_free_path_along_worst_axis_1e-16_ohm_m2": 13.9, "spin_polarisation_of_current_percent": -7}, "ground_state": {"method": "r²SCAN", "program": "dft", "energy_above_hull_meV_per_atom": 85, "magnetic_order": "ferrimagnetic"}, "notes_on_the_results": {"notes": ["The plasma frequency is 4.03 eV in the ab plane and 4.31 along c, with a root mean square of 4.13.", "The resistivity times λ is 13.9 × 10⁻¹⁶ Ω m² in the ab plane and 12.1 along c, with a harmonic mean of 13.3.", "The mean plasma frequency is 2.81 eV for the majority spin and 3.02 eV for the minority spin, which add in squares. In these sums the two spins have 0.28 and 0.27 states per eV and atom, with root-mean-square velocities of 4.22 and 4.58 × 10⁵ m/s. With one relaxation time, the current's spin polarisation is 7%, in favour of the minority spin.", "The remaining notes are on the crystal's structure and ground state.", "DFT often gives a metal weak moments that the real one lacks, so this one's may not be real."]}, "run_times": {"this_property": ["r²SCAN single point with band energies, 5 runs (6 atoms, 1,024 k-points, spin-polarised): from 11 s (bands at 85 k-points) to 29 s (bands at 580 k-points) on 16 vCPUs, summing to 90 s.", "BoltzTraP2, band interpolation and Boltzmann transport, 3 runs (6 atoms): from 5 s (8 bands, 85 irreducible k-points) to 7 s (9 bands, 580 irreducible k-points) on 4 vCPUs (AMD EPYC), summing to 18 s.", "Together these used 25 vCPU-minutes."]}}